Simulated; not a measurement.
{"formula": "AgCuGa2Se4", "space_group": "I-4", "property": "Seebeck coefficient against doping and temperature", "of": {"carriers": "holes"}, "method": {"name": "Boltzmann equation at a constant relaxation time, on HSE06's bands with spin–orbit coupling, as our own script fitted them to its levels and r²SCAN's", "program": "The DFT code and BoltzTraP2 26.3.1", "known_error": "In our tests on 16 doped crystals with gaps under 1 eV in r²SCAN, it missed 66 measured coefficients by 20 μV/K in the median, and nine in ten by under 70."}, "notes": ["BoltzTraP2 interpolated the bands from 174 k-points that symmetry leaves distinct, and misses further points near the edges by about 3 meV.", "Each mass is that of one parabolic band with as many holes and the same conductivity or Seebeck coefficient.", "The values without an axis are for grains of all orientations side by side.", "While one sign of carrier conducts, the coefficient depends on how the relaxation time changes with energy, and not on its length. The second set of values has scattering in proportion to the density of states, which in doped crystals missed measurements by more, nearly always falling short, and sometimes had the wrong sign.", "Doping only moves the Fermi level in the static crystal's bands, which is crude at 10²¹ per cm³. Phonon drag and polarons are left out, and whether the crystal can be so doped or so heated isn't calculated.", "The remaining notes are on the crystal's structure and ground state.", "r²SCAN puts Cu's and Ag's filled d levels too high, so such a compound's gap is typically 0.6 to 1.1 eV too narrow, and can close."], "caution": "Some of these results are doubtful; see the notes after them.", "values": {"net_doping_per_cm3": [1e+18, 1e+19, 1e+20, 1e+21], "seebeck_coefficient_microvolt_per_K": {"300 K": [463, 276, 135, 57], "600 K": [609, 413, 234, 107], "900 K": [691, 494, 304, 146]}, "seebeck_coefficient_with_scattering_by_density_of_states_microvolt_per_K": {"300 K": [358, 174, 58, 16], "600 K": [490, 296, 128, 35], "900 K": [551, 375, 190, 60]}, "seebeck_coefficient_by_axis_microvolt_per_K": {"a": {"300 K": [483, 293, 138, 56], "600 K": [614, 418, 235, 107], "900 K": [692, 495, 304, 146]}, "c": {"300 K": [437, 252, 129, 58], "600 K": [600, 405, 232, 108], "900 K": [689, 492, 304, 146]}}, "conductivity_over_relaxation_time_1e18_per_ohm_m_s": {"300 K": [0.043, 0.41, 3.6, 28], "600 K": [0.035, 0.34, 3.3, 27], "900 K": [0.03, 0.3, 2.9, 25]}, "conductivity_over_relaxation_time_by_axis_1e18_per_ohm_m_s": {"a": {"300 K": [0.037, 0.37, 3.5, 27], "600 K": [0.033, 0.33, 3.2, 26], "900 K": [0.029, 0.29, 2.8, 24]}, "c": {"300 K": [0.055, 0.51, 3.7, 30], "600 K": [0.038, 0.38, 3.5, 29], "900 K": [0.032, 0.32, 3.1, 27]}}, "undoped_seebeck_coefficient_microvolt_per_K": {"900 K": -522}, "undoped_seebeck_coefficient_with_scattering_by_density_of_states_microvolt_per_K": {"900 K": -709}, "undoped_seebeck_coefficient_by_axis_microvolt_per_K": {"a": {"900 K": -528}, "c": {"900 K": -510}}, "undoped_conductivity_over_relaxation_time_1e18_per_ohm_m_s": {"900 K": 0.0018}, "undoped_conductivity_over_relaxation_time_by_axis_1e18_per_ohm_m_s": {"a": {"900 K": 0.0018}, "c": {"900 K": 0.0019}}, "undoped_carriers_of_each_sign_per_cm3": {"900 K": 8300000000000000.0}, "fermi_level_below_the_valence_band_top_eV": {"300 K": [-0.07, 0.0, 0.08, 0.26], "600 K": [-0.21, -0.09, 0.04, 0.24], "900 K": [-0.39, -0.21, -0.03, 0.21]}, "conductivity_mass_in_electron_masses": {"300 K": [0.65, 0.68, 0.78, 1.0], "600 K": [0.81, 0.82, 0.86, 1.0], "900 K": [0.94, 0.95, 0.97, 1.1]}, "seebeck_mass_in_electron_masses": {"300 K": [0.79, 0.84, 1.1, 1.9], "600 K": [1.2, 1.2, 1.4, 2.0], "900 K": [1.5, 1.6, 1.6, 2.0]}, "highest_power_factor_over_relaxation_time_1e10_W_per_m_K2_s": {"300 K": 9.0, "600 K": 31, "900 K": 53}, "doping_at_that_power_factor_per_cm3": {"300 K": 1e+21, "600 K": 1e+21, "900 K": 1e+21}, "seebeck_coefficient_at_that_power_factor_microvolt_per_K": {"300 K": 57, "600 K": 107, "900 K": 146}, "with_a_coefficient_of_at_least_100_microvolt_per_K": {"highest_power_factor_over_relaxation_time_1e10_W_per_m_K2_s": {"300 K": 7.4}, "doping_at_that_power_factor_per_cm3": {"300 K": 2e+20}, "seebeck_coefficient_at_that_power_factor_microvolt_per_K": {"300 K": 101}}, "gap_of_these_bands_eV": 1.28}, "structure": {"cell": {"a": 5.785, "c": 11.144}, "sites": [["Ag", "2a", 0, 0, 0], ["Cu", "2c", 0, 0.5, 0.25], ["Ga", "2b", 0, 0, 0.5], ["Ga", "2d", 0, 0.5, 0.75], ["Se", "8g", 0.2352, 0.2361, 0.3682]], "relaxed_in": "r²SCAN", "starting_structure": "a calculated one from the Materials Project"}, "ground_state": {"method": "r²SCAN", "program": "dft", "energy_above_hull_meV_per_atom": 11, "magnetic_order": "none"}, "notes_on_the_results": {"notes": ["The bands are r²SCAN's, corrected by a fit to HSE06's own levels at 37 k-points. Near the edges the fit misses a point that is left out of it by about 4 meV, on average.", "The bands have a gap of 1.28 eV, against a gap of 0.55 eV in r²SCAN with spin–orbit coupling.", "Within 0.3 eV of their top, the valence bands have maxima at Γ (one valley) and at Γ (one valley, 0.09 eV lower).", "At 900 K and light doping, the undoped crystal's own electrons and holes shrink the second set's values, which then hang on the gap.", "The undoped values hang on the gap, and the coefficient above all on the assumption that electrons and holes have the same relaxation time. At 900 K they hold only for a perfect crystal, since a real one's defects can outnumber so few carriers. At 300 and 600 K the gap is too wide for the sums to give them.", "The highest power factor is sought among the dopings of 10¹⁷ to 10²¹ per cm³ that give the coefficient the carriers' own sign, and leave the Fermi level within 0.5 eV of the gap. At 300, 600 and 900 K it is still rising at one of those limits. At 300 K its coefficient is under 100 μV/K in size, so the carriers' own conduction of heat would leave a poor thermoelectric."]}, "run_times": {"this_property": ["r²SCAN+SOC single point with band energies, 6 runs (8 atoms, 5×5×5 k-mesh): from 12 s (bands at 3 k-points) to 44 s (bands at 88 k-points) on 16 vCPUs (AMD EPYC), summing to 2.6 min.", "Gaussian-process model of a hybrid's correction to the bands, 3 runs: 1 to 2 s each on 4 vCPUs (AMD EPYC), summing to 5 s.", "HSE06+SOC single point with band energies, 2 runs (8 atoms, 16 k-points, light settings): 2.9 min (bands at 14 k-points) and 3.4 min (bands at 18 k-points) on 16 vCPUs (AMD EPYC).", "BoltzTraP2, band interpolation and Boltzmann transport (8 atoms, 10 bands, 174 irreducible k-points): 14 s on 4 vCPUs (AMD EPYC).", "BoltzTraP2, band interpolation and search for valleys (8 atoms, 10 bands, 174 irreducible k-points): 10 s on 4 vCPUs (AMD EPYC).", "Together these used 2.4 vCPU-hours."]}}